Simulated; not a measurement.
{"formula": "BaZn3V2O8(OH)2", "space_group": "R-3m", "property": "Seebeck coefficient against doping and temperature", "of": {"carriers": "holes"}, "method": {"name": "Boltzmann equation at a constant relaxation time, on r²SCAN's bands with spin–orbit coupling", "program": "The DFT code and BoltzTraP2 26.3.1", "known_error": "In our only tests with gaps over 1 eV in r²SCAN, on three oxides and TiCoSb, whose gaps reach 2.2 eV, it fell short of all 14 measured coefficients, typically by a third."}, "notes": ["BoltzTraP2 interpolated the bands from 73 k-points that symmetry leaves distinct, and misses further points near the edges by about 1 meV.", "Each mass is that of one parabolic band with as many holes and the same conductivity or Seebeck coefficient.", "While one sign of carrier conducts, the coefficient depends on how the relaxation time changes with energy, and not on its length. The second set of values has scattering in proportion to the density of states, which in doped crystals missed measurements by more, nearly always falling short, and sometimes had the wrong sign.", "Doping only moves the Fermi level in the static crystal's bands, which is crude at 10²¹ per cm³. Phonon drag and polarons are left out, and whether the crystal can be so doped or so heated isn't calculated.", "The remaining notes are on the crystal's structure and ground state.", "In our tests on thirteen oxides of pentavalent V, the gap in r²SCAN was from 13% narrower than the measured one to 30% wider, and more often wider."], "caution": "Some of these results are doubtful; see the notes after them.", "values": {"net_doping_per_cm3": [1e+18, 1e+19, 1e+20, 1e+21], "seebeck_coefficient_microvolt_per_K": {"300 K": [699, 501, 305, 122], "600 K": [769, 571, 373, 178], "900 K": [804, 605, 407, 210]}, "seebeck_coefficient_with_scattering_by_density_of_states_microvolt_per_K": {"300 K": [636, 439, 251, 100], "600 K": [734, 536, 339, 152], "900 K": [780, 582, 384, 191]}, "seebeck_coefficient_by_axis_microvolt_per_K": {"a": {"300 K": [703, 505, 309, 124], "600 K": [771, 573, 375, 179], "900 K": [805, 607, 408, 211]}, "c": {"300 K": [634, 436, 240, 63], "600 K": [711, 513, 315, 128], "900 K": [755, 557, 359, 166]}}, "conductivity_over_relaxation_time_1e18_per_ohm_m_s": {"300 K": [0.01, 0.099, 0.99, 9.5], "600 K": [0.009, 0.09, 0.89, 8.6], "900 K": [0.0079, 0.079, 0.79, 7.5]}, "conductivity_over_relaxation_time_by_axis_1e18_per_ohm_m_s": {"a": {"300 K": [0.014, 0.14, 1.4, 14], "600 K": [0.013, 0.13, 1.3, 12], "900 K": [0.012, 0.12, 1.1, 11]}, "c": {"300 K": [0.0018, 0.018, 0.17, 0.95], "600 K": [0.00098, 0.0097, 0.094, 0.71], "900 K": [0.00067, 0.0067, 0.065, 0.55]}}, "fermi_level_below_the_valence_band_top_eV": {"300 K": [-0.14, -0.08, -0.02, 0.07], "600 K": [-0.34, -0.22, -0.1, 0.04], "900 K": [-0.56, -0.38, -0.2, 0.0]}, "conductivity_mass_in_electron_masses": {"300 K": [2.8, 2.8, 2.8, 3.0], "600 K": [3.1, 3.1, 3.1, 3.3], "900 K": [3.6, 3.6, 3.6, 3.7]}, "seebeck_mass_in_electron_masses": {"300 K": [4.9, 4.9, 4.9, 4.6], "600 K": [4.2, 4.2, 4.2, 3.9], "900 K": [3.7, 3.7, 3.7, 3.5]}, "highest_power_factor_over_relaxation_time_1e10_W_per_m_K2_s": {"300 K": 15, "600 K": 27, "900 K": 33}, "doping_at_that_power_factor_per_cm3": {"300 K": 6e+20, "600 K": 1e+21, "900 K": 1e+21}, "seebeck_coefficient_at_that_power_factor_microvolt_per_K": {"300 K": 157, "600 K": 178, "900 K": 210}, "gap_of_these_bands_eV": 3.26}, "structure": {"cell": {"a": 5.941, "c": 20.941}, "sites": [["Ba", "3a", 0, 0, 0], ["Zn", "9d", 0.5, 0, 0.5], ["V", "6c", 0, 0, 0.4121], ["O", "6c", 0, 0, 0.2102], ["O", "6c", 0, 0, 0.3326], ["O", "18h", 0.1607, 0.8393, 0.562], ["H", "6c", 0, 0, 0.2577]], "relaxed_in": "r²SCAN", "starting_structure": "a measured one from the Crystallography Open Database"}, "ground_state": {"method": "r²SCAN", "program": "dft", "energy_above_hull_meV_per_atom": 0, "magnetic_order": "none"}, "notes_on_the_results": {"notes": ["The bands have a gap of 3.26 eV, against a gap of 3.27 eV without spin–orbit coupling.", "Within 0.3 eV of their top, the valence bands have maxima at the zone-boundary point k = (0, 0, 1.5) (one valley, shared by 2 bands). Here k is in the reciprocal axes of the conventional cell. Valleys with a barrier of under 15 meV between them count as one.", "The values without an axis are for grains of all orientations side by side. It can conduct under 5% as well along c as it does at best, so the coefficient there is of little use.", "The highest power factor is sought among the dopings of 10¹⁷ to 10²¹ per cm³ that give the coefficient the carriers' own sign, and leave the Fermi level within 0.5 eV of the gap. At 600 and 900 K it is still rising at one of those limits."]}, "run_times": {"this_property": ["r²SCAN+SOC single point with band energies, 2 runs (18 atoms, 50 k-points): 24 s (bands at 28 k-points) and 28 s (bands at 85 k-points) on 16 vCPUs (AMD EPYC).", "BoltzTraP2, band interpolation and Boltzmann transport (18 atoms, 12 bands, 73 irreducible k-points): 5 s on 4 vCPUs (AMD EPYC).", "BoltzTraP2, band interpolation and search for valleys (18 atoms, 12 bands, 73 irreducible k-points): 2 s on 4 vCPUs (AMD EPYC).", "Together these used 14 vCPU-minutes."]}}